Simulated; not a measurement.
{"formula": "MnAu2(CN)8·8H2O", "space_group": "P-1", "property": "band gap", "method": {"name": "HSE06, without phonons or spin–orbit coupling, but for the values that name the coupling", "program": "dft", "known_error": "In our tests on eight chalcogenides of divalent manganese, HSE06 missed the measured gap by 0.3 eV on average, and was about 1 eV too narrow in the one oxide."}, "notes": ["The least direct gap is taken within one spin.", "Excitations within a partly filled d shell can absorb light far below this gap.", "That is with the moments along c, and is only an estimate, since a magnet's band edges may be other states in the two methods.", "Coordinates of k are in the reciprocal axes of the conventional cell.", "The remaining notes are on the crystal's structure and ground state.", "r²SCAN+rVV10 can choose the wrong magnetic order, or give one to a crystal that really has none."], "caution": "The crystal's structure or ground state is in some doubt; see the notes after the results.", "values": {"band_gap_eV": 3.57, "gap_type": "between opposite spins", "valence_top_at": "zone-boundary point k = (0.5, −0.5, 0)", "conduction_bottom_at": "zone-boundary point k = (0.5, 0, −0.5)", "least_direct_gap_eV": 3.59, "least_direct_gap_at": "zone-boundary point k = (0.5, 0, 0)", "band_gap_with_spin_orbit_eV": 3.58}, "structure": {"cell": {"a": 6.407, "b": 8.312, "c": 10.249, "alpha": 93.72, "beta": 104.51, "gamma": 99.55}, "sites": [["Mn", "1a", 0, 0, 0], ["Au", "1f", 0.5, 0, 0.5], ["Au", "1g", 0, 0.5, 0.5], ["C", "2i", -0.0062, 0.5752, 0.3187], ["C", "2i", 0.0985, 0.7299, 0.5891], ["C", "2i", 0.3273, 0.0077, 0.3102], ["C", "2i", 0.4518, 0.2236, 0.5525], ["O", "2i", 0.0182, 0.2654, 0.0304], ["O", "2i", 0.267, 0.0325, 0.9073], ["O", "2i", 0.4015, 0.4519, 0.163], ["O", "2i", 0.4116, 0.7017, 1.0005], ["N", "2i", -0.0156, 0.6155, 0.2121], ["N", "2i", 0.1561, 0.8627, 0.6422], ["N", "2i", 0.2313, 0.0128, 0.1997], ["N", "2i", 0.427, 0.3536, 0.5842], ["H", "2i", 0.0207, 0.3113, 0.9441], ["H", "2i", 0.1479, 0.3315, 0.0973], ["H", "2i", 0.2436, 0.9958, 0.8118], ["H", "2i", 0.2618, 0.7226, 0.9729], ["H", "2i", 0.3928, 0.1251, 0.9355], ["H", "2i", 0.4058, 0.6181, 0.0641], ["H", "2i", 0.473, 0.497, 0.2566], ["H", "2i", 0.4997, 0.3931, 0.1265]], "relaxed_in": "r²SCAN+rVV10", "starting_structure": "a calculated one from the Materials Cloud three-dimensional crystals database, as copied in the data set Massive Atomic Diversity"}, "ground_state": {"method": "r²SCAN+rVV10", "program": "dft", "energy_above_hull_meV_per_atom": 299, "band_gap_eV": 1.73, "band_gap_with_spin_orbit_eV": 1.74, "magnetic_order": "ferromagnetic", "kind_of_order_is_decided_in_this_method": false}, "notes_on_the_results": {"notes": ["The valence top is in the majority spin, and the conduction bottom in the other.", "The gap with spin–orbit coupling is HSE06's, plus the 0.01 eV that the coupling adds to the gap in r²SCAN+rVV10 on this structure.", "The remaining notes are on the crystal's structure and ground state.", "The magnetic order is undecided, since the lowest states are too close to rank with confidence."]}, "run_times": {"this_property": ["HSE06 single point with band energies (43 atoms, 18 k-points, bands at 7 k-points, spin-polarised): 51 s on 32 vCPUs (AMD EPYC)."]}}